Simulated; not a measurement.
{"formula": "GeAt4O12", "space_group": "P-1", "property": "point defect", "of": {"defect": "interstitial At"}, "method": {"name": "HSE06 supercell at one k-point, with the atoms held where r²SCAN left them after a search in PBEsol, and corrected for its size", "program": "VASP 6.6.1, with our DFT code for the band gap and the permittivities, and pydefect 0.10.1 for the correction", "known_error": "This sort of defect wasn't checked systematically, but donors' levels deeper than 0.1 eV were 0.3 eV from measured ones on average, and anion vacancies' 0.5 eV."}, "notes": ["Charges from +5 to +1 were calculated, in a supercell of 68 atoms whose images lie 10.1 Å apart. There, at one mean-value k-point, away from Γ, VASP relaxed 19 defect structures with PBEsol, and then, with r²SCAN, the best at each charge that the defect held. A relaxation stops, often at its first step in the second functional, once it is predicted to gain under 4 meV more in the first or 8 meV in the second, and that gain is counted. One that runs out of steps may have up to 50 meV left. The size correction (after Kumagai and Oba) uses a static permittivity of 14 to 34 by axis.", "Each charge's spin was chosen at a k-point that splits degenerate levels, and in PBEsol unless another came close there, so a higher one may be the true one. Only its likeliest places were calculated, so a lower one may have been missed. Only the nearest neighbours are listed, so longer bonds may be left out.", "The remaining notes are on the crystal's structure and ground state.", "Nearly all the compounds of At from which the hull is built are copies of like elements' compounds, so a missing competing phase is likelier than usual.", "Spin–orbit coupling, left out unless a result names it, is strong in At. In our r²SCAN tests it raised four astatides' formation energies by 0.2 eV per At atom, lowered KAtF₄'s by as much, and narrowed the astatides' gaps by up to 0.9 eV.", "The gap in r²SCAN is typically 20 to 30% too narrow, by our tests.", "With spin–orbit coupling a gap in r²SCAN is usually too narrow, so it needn't be nearer the real one than the gap without."], "caution": "Some of these results are doubtful; see the notes after them.", "structure": {"cell": {"a": 5.065, "b": 6.019, "c": 8.132, "alpha": 88.39, "beta": 87.1, "gamma": 89.83}, "sites": [["Ge", "1a", 0, 0, 0], ["At", "2i", 0.0113, 0.7181, 0.3345], ["At", "2i", 0.4894, 0.7794, 0.728], ["O", "2i", 0.1593, 0.2391, 0.8773], ["O", "2i", 0.1894, 0.0426, 0.1934], ["O", "2i", 0.179, 0.5712, 0.6087], ["O", "2i", 0.2694, 0.1092, 0.5484], ["O", "2i", 0.2723, 0.8001, 0.9319], ["O", "2i", 0.3437, 0.4954, 0.2167]], "relaxed_in": "r²SCAN", "starting_structure": "a guess, made by putting other elements into another crystal's structure, with its cell estimated from like compounds, by learned potentials and a fit to DFT's volumes"}, "values": {"host_band_gap_eV": 3.3, "stable_charges": null, "transition_levels": [{"charges": "+5/+4", "above_valence_band_eV": 0.92, "below_conduction_band_eV": 2.38}, {"charges": "+4/+1", "above_valence_band_eV": null, "below_conduction_band_eV": null}, {"charges": "+1/0", "above_valence_band_eV": null, "below_conduction_band_eV": null}]}, "ground_state": {"method": "r²SCAN", "program": "our DFT code", "energy_above_hull_meV_per_atom": 58, "magnetic_order": "none"}, "notes_on_the_results": {"notes": ["VASP then ran HSE06 on five of the defect's structures and on the perfect cell, with the atoms held. Those are the states that were stable in r²SCAN or might become so, and the hybrid hasn't tested any other charge. The valence-band top is the perfect cell's highest level, moved by r²SCAN's step from its k-point to the true top, and the gap of 3.3 eV is HSE06's by our DFT code. These values leave out spin–orbit coupling, which narrows the ground state's gap by 0.44 eV.", "The study in r²SCAN has these doubts. The closed shell at a charge of +3 came out unstable beside a stable open one, from whose structure it wasn't started. So a lower form or spin of it may have been missed, and its energy and levels aren't settled. That charge may be the lowest in mid-gap, so the energy there isn't settled. No charge more negative than +1 was calculated. The defect may rearrange again to take more carriers, so which of those are stable isn't known. The hybrid ran only on its structures, so a level beside a charge of +3 and 0 isn't settled here either.", "As the Fermi level rises through the gap, the defect's charge seems to go from +5 to +4, then +1, then 0. (+5/+4) lies 0.92 eV above the valence-band top and 2.38 eV below the conduction-band bottom. (+4/+1) isn't settled, and came out 1.84 eV above the valence-band top and 1.46 eV below the conduction-band bottom. It takes more than one electron at once (negative U), and there the charge +3 lies 0.12 eV higher and +2 lies 0.21 eV higher. (+1/0) isn't settled: at a charge of 0, its electron might trap itself in so polar a crystal, and no distortion that would trap it was calculated. It isn't known whether the defect can turn negative.", "Counting from the valence-band top, the study from r²SCAN's energies, in the same gap, has (+5/+4) at 1.16 eV; (+4/+1) at 1.90 eV; (+1/0) not settled. Not all of that study's levels are settled.", "At a charge of +4, with one unpaired electron and 62% of the atoms' spin on one At, it has 5 O at 2.00 to 2.25 Å. At a charge of +1, it has 4 O at 2.12 to 2.35 Å, and 3 O atoms have moved 0.7 to 0.9 Å off their sites. At a charge of +5, it has 6 O at 2.10 to 2.33 Å.", "At a charge of +4, HSE06 leaves a force of 1.2 eV/Å, net of any in the perfect cell, on an atom, so that state might gain up to some tenths of an eV by relaxing.", "At a charge of +3 and +1 at least one starting structure didn't settle, or rearranged the whole cell, and is left out. At a charge of +5 the correction for the cell's size is 3.5 eV. It takes the charge as a point, and hasn't been tested here at so high a charge, so what rests on that state is less sure than usual. The search stops at a charge of +5, though the defect has more electrons to lose. So a level may be missing where the Fermi level is low.", "HSE06 often makes so wide a gap too narrow, by a few tenths of an eV or, in the widest, by over 2 eV, so levels may lie further from one edge or both than is given, and one just inside the true gap may be missed."]}, "run_times": {"this_property": ["Our DFT code, r²SCAN single point (17 atoms, 40 k-points): 19 s on 4 vCPUs (Intel Xeon).", "Our DFT code, HSE06 single point with band energies (17 atoms, 40 k-points, bands at 2 k-points): 2.3 min on 16 vCPUs (Intel Xeon).", "Our DFT code, r²SCAN single point with band energies (17 atoms, 80 k-points, bands at 4 k-points): 17 s on 16 vCPUs (Intel Xeon).", "Our DFT code, r²SCAN DFPT Γ-point phonons, permittivity and Born charges with their ground state (17 atoms, 72 k-points, 384-point k-mesh for the field's response in a reduced basis): 45 min on 16 vCPUs (Intel Xeon).", "pydefect, finite-size charge corrections, 30 runs: 1 to 4 s each on 4 vCPUs, summing to 74 s.", "Its runs, timed or not, include those on the perfect crystal, and the semilocal search for the defect's structures."]}}